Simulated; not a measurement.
{"formula": "FeRh5Pd2", "space_group": "I4/mmm", "property": "optical response and colour of a metal", "method": {"name": "r²SCAN", "program": "dft", "known_error": "In our tests on 21 metals, its reflectance near 633 nm missed the measured one by 4 percentage points in the median, but by 19 to 28 in copper, TiN and AuAl₂, and in an earlier test by 38 in VN."}, "notes": ["The spectrum is that of independent particles, without local fields or spin–orbit coupling. The free electrons' damping isn't calculated, but taken as 0.1 eV. The transitions between bands are smeared by 0.1 eV, and their lifetimes, which would smooth peaks and dips, are left out.", "A reflectance is a flat surface's at normal incidence, and the colour is that of its mirror reflection in daylight. They and ε are means over polarisations. The film is free-standing and has that mean ε, and the sunlight is AM1.5G. The sphere is far smaller than the wavelength, and a value for a range is a mean over photon energy.", "These are the figures of the magnetic order that is given, and can change much with that order. The plasma energy and colour can be far off if the moments are false.", "The lowest plasmon is taken as the first energy at which ε₁ rises through zero with an ε₂ under 2, or under 5 if that zero is sharp. The strongest peak of energy loss can lie far higher. Over 8 eV ε₁ often grazes zero, so the plasmon can be many eV wide, and another zero could have counted. Its energy hasn't been tested against measurement.", "The remaining notes are on the crystal's structure and ground state.", "r²SCAN puts the magnetic metals Cr, Fe and Co too low in energy beside many of their compounds, so one that has been made can seem unstable, most of all where that element is among its competing phases.", "r²SCAN can give a metal moments that are too large, or that the real one lacks, and can choose the wrong order."], "values": {"unscreened_plasma_energy_of_free_electrons_eV": 5.31, "least_unscreened_plasma_energy_over_polarisations_eV": 4.31, "polarisation_of_plasmon_and_onset": "across c", "lowest_plasmon_eV": 8.69, "interband_onset_eV": null, "reflectance_percent": {"450 nm": 75, "550 nm": 76, "633 nm": 78, "650 nm": 78}, "permittivity_at_633_nm": {"ε1": -27, "ε2": 31}, "interband_ε2": {"0.5 eV": 215, "0.75 eV": 114, "1 eV": 78, "1.25 eV": 56, "1.5 eV": 45, "2 eV": 29, "3 eV": 14, "5 eV": 4.4}, "plasmonic_quality_−ε1/ε2_at_633_nm": 0.88, "colour_CIELAB": {"L*": 90, "a*": 1, "b*": 2, "C*": 2}, "sunlight_absorbed_by_an_opaque_piece_percent": 21, "daylight_through_a_10_nm_film_percent": 12, "width_of_hyperbolic_range_eV": 0.0, "absorption_of_a_small_sphere_in_water_um2_per_um3": {"400 to 700 nm": 8.3, "700 to 1350 nm": 1.9}, "mean_interband_ε2_from_800_to_2500_nm": 90}, "structure": {"cell": {"a": 3.808, "c": 15.355}, "sites": [["Fe", "2a", 0, 0, 0], ["Rh", "2b", 0, 0, 0.5], ["Rh", "8g", 0, 0.5, 0.1199], ["Pd", "4e", 0, 0, 0.2517]], "relaxed_in": "r²SCAN", "starting_structure": "a calculated one from the Alexandria database"}, "ground_state": {"method": "r²SCAN", "program": "dft", "energy_above_hull_meV_per_atom": 61, "magnetic_order": "ferromagnetic"}, "notes_on_the_results": {"notes": ["The free electrons' plasma energy is 5.31 eV (5.7 across c and 4.3 along c). The plasmon is given for light polarised across c, where the crystal conducts best. With the transitions between bands, the lowest plasmon lies at 8.69 eV, where that polarisation's ε₁ rises through zero and ε₂, with the free electrons' part, is 1.5.", "For light polarised across c, the ε₂ of the transitions between bands is already over 1 at 0.3 eV, the lowest energy that is looked at, so no onset is given. A clear window, in which it stays under 1 just above the plasmon, is looked for only where the plasmon lies under 5 eV.", "At 633 nm, depending on the polarisation, it reflects 79% across c and 76% along c, a contrast of 3 points.", "The absorption of a small sphere of it in water has no strong, clear peak between 0.5 and 5 eV, but rises to 113 μm² per μm³ by 5 eV. The sphere's plasmon needs ε₁ near −3.5 and a small ε₂."]}, "run_times": {"this_property": ["r²SCAN single point with independent-particle optics (8 atoms, 1,600 k-points, 149 bands, k·p interpolation between the k-points, spin-polarised): 79 s on 16 vCPUs (AMD EPYC)."]}}